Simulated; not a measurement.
{"formula": "CrPt9Ga2", "space_group": "P4/mmm", "property": "plasma frequency and Fermi velocity", "method": {"name": "r²SCAN", "program": "The DFT code and BoltzTraP2 26.3.1", "known_error": "In our tests on 28 metals, its plasma frequencies missed the measured ones by 13% in the median and were mostly too high, most of all in the magnets Fe and FeSn, at 1.7 and 2.6 times the measured."}, "notes": ["BoltzTraP2 interpolated the bands from 760 irreducible k-points. The sums over the Fermi surface are at 300 K, without spin–orbit coupling. The plasma frequency is Drude's, unscreened. All electrons are taken to have one mean free path λ, which isn't calculated. Correlations that make electrons heavier are left out.", "These are the figures of the magnetic order that is given, and can change much with that order.", "The remaining notes are on the crystal's structure and ground state.", "r²SCAN puts the magnetic metals Cr, Fe and Co too low in energy beside many of their compounds, so one that has been made can seem unstable, most of all where that element is among its competing phases.", "r²SCAN can give a metal moments that are too large, or that the real one lacks, and can choose the wrong order."], "caution": "The crystal's structure or ground state is in some doubt; see the notes after the results.", "structure": {"cell": {"a": 3.912, "c": 11.678}, "sites": [["Cr", "1a", 0, 0, 0], ["Pt", "1c", 0.5, 0.5, 0], ["Pt", "2e", 0, 0.5, 0.5], ["Pt", "2h", 0.5, 0.5, 0.3328], ["Pt", "4i", 0, 0.5, 0.1654], ["Ga", "2g", 0, 0, 0.3344]], "relaxed_in": "r²SCAN", "starting_structure": "a calculated one from the Alexandria database"}, "values": {"plasma_frequency_eV": 3.63, "rms_fermi_velocity_1e5_m_per_s": 2.71, "resistivity_times_mean_free_path_1e-16_ohm_m2": 12.1, "lowest_plasma_frequency_eV": 3.07, "highest_plasma_frequency_eV": 3.88, "resistivity_times_mean_free_path_along_best_axis_1e-16_ohm_m2": 10.6, "resistivity_times_mean_free_path_along_worst_axis_1e-16_ohm_m2": 17.0, "spin_polarisation_of_current_percent": -20}, "ground_state": {"method": "r²SCAN", "program": "dft", "energy_above_hull_meV_per_atom": 20, "magnetic_order": "ferromagnetic", "kind_of_order_is_decided_in_this_method": false}, "notes_on_the_results": {"notes": ["The plasma frequency is 3.88 eV in the ab plane and 3.07 along c, with a root mean square of 3.63.", "The resistivity times λ is 10.6 × 10⁻¹⁶ Ω m² in the ab plane and 17.0 along c, with a harmonic mean of 12.1.", "The mean plasma frequency is 2.30 eV for the majority spin and 2.81 eV for the minority spin, which add in squares. In these sums the two spins have 0.71 and 0.32 states per eV and atom, with root-mean-square velocities of 2.07 and 3.76 × 10⁵ m/s. With one relaxation time, the current's spin polarisation is 20%, in favour of the minority spin.", "The remaining notes are on the crystal's structure and ground state.", "The magnetic order is undecided, since the lowest states are too close to rank with confidence."]}, "run_times": {"this_property": ["r²SCAN single point with band energies, 8 runs (12 atoms, 648 k-points, spin-polarised): from 23 s (bands at 56 k-points) to 52 s (bands at 320 k-points) on 16 vCPUs (AMD EPYC), summing to 5.0 min.", "BoltzTraP2, band interpolation and Boltzmann transport, 4 runs (12 atoms, 20 bands): from 6 s (56 irreducible k-points) to 9 s (760 irreducible k-points) on 4 vCPUs (AMD EPYC), summing to 27 s.", "Together these used 81 vCPU-minutes."]}}